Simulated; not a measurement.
{"property": "core-level binding energies and their shifts (XPS)", "surface": "β-Si₃N₄(0001) with 6.0 NH₂ and 6.0 NH per nm²", "species": "What this step leaves on the surface.", "step": "First ligand exchange, on β-Si₃N₄(0001) with 6.0 NH₂ and 6.0 NH per nm²: SiMe₂(NMe₂)₂ binds at N–H and loses NMe₂ as HNMe₂", "equation": "N–H* + SiMe₂(NMe₂)₂ → N–SiMe₂(NMe₂)* + HNMe₂", "notation": "A star marks what is bound to the surface. Me is methyl and NMe₂ is dimethylamido.", "molecules": ["SiMe₂(NMe₂)₂, bis(dimethylamino)dimethylsilane", "HNMe₂, dimethylamine"], "structure_from": "r²SCAN+rVV10 in our DFT code relaxed it, after a search with a learned potential. In that functional the step's energy is -0.46 eV, where a negative one is downhill. That doesn't show that the step occurs, and the product may have lower forms.", "series": ["Core levels after a step on several surfaces: SiMe₂(NMe₂)₂ binds at X–H and loses NMe₂ as HNMe₂, changing the surface", "Core levels after a step on β-Si₃N₄(0001) with 6.0 NH₂ and 6.0 NH per nm²: SiMe₂L₂ binds at N–H and loses L as HL, changing the ligand L", "Core levels after a step on β-Si₃N₄(0001) with 6.0 NH₂ and 6.0 NH per nm²: a precursor of Si binds at N–H and loses NMe₂ as HNMe₂, changing the rest of the precursor", "Core levels after a step on β-Si₃N₄(0001) with 6.0 NH₂ and 6.0 NH per nm²: SiMe₂(NMe₂)₂ binds at N–H and loses L as HL, changing which ligand L reacts"], "slab": "The slab was cut from the bulk crystal, with five atomic planes. Its lowest layers are held at the bulk's places, and their cut bonds are capped with H. Its top was annealed with the learned potential PET-MAD-S 1.6, and r²SCAN+rVV10 then chose among several forms. Here its cell has 46 Si, 70 N, 56 H and 4 C in all, on 1.50 nm², which makes 0.67 of the added species per nm². The crystal's own narrow channels run straight through the slab, to its held back.", "definition": "A binding energy is the energy that takes one electron out of that atom's core shell, with the other electrons relaxed and the nuclei held, as in the main line of an X-ray photoelectron spectrum (XPS). It counts from the clean face's vacuum level, with the substrate's own lines held where they are on the clean face, as spectra are aligned in practice. A measured spectrum counts from the sample's Fermi level, and so lies several eV lower, so it's the distances between the lines here, the substrate's included, that compare with one. A shift is this line less the other, so that a positive one is a higher binding energy. Its initial-state part is the change in the depth of the shell's Kohn–Sham level without a hole, and its final-state part is the rest, which is negative where the hole is better screened. Satellites, multiplets and vibrations are left out.", "method": "Plane-wave PAW DFT in VASP 6.6.1, in r²SCAN, HSE06 and PBEsol, all on that one structure, with a cutoff of 450 eV, real-space projectors, Gaussian smearing of 0.05 eV, the Γ point, and the Coulomb kernel cut off across the vacuum. The PAW files are Si_GW, N_GW, H and C. Each energy is the difference of two self-consistent total energies, with and without the hole (ΔSCF). The hole is spherical and has no spin, and the rest of the core is frozen. The runs have no spin. The electron leaves the slab. Our own classical correction turns the thin slab, with a hole in every cell, into a thick solid with one hole. It treats the hole as a charge in a layered dielectric (after Komsa and Pasquarello, Phys. Rev. Lett. 110, 095505, 2013), whose permittivity is the slab's own answer to a field in r²SCAN. With a hole the bands' fillings are held, with few or no empty bands, so VASP's warnings of too few bands and of their order are expected. The energy is minimised until a step gains under 3 meV, or for at most 16 steps (twice, if those still gain over 30), in PBEsol from the ground state's orbitals, and then in each other functional from the last one's. That aims at the state which grows out of the ground state, though where the hole pulls an empty level down, electrons can drift into it. Charges are Bader's, from critic2, and count the hole's own. They're only a rough guide to a shift, since a hole makes its atom's basin swell, and the border between two atoms of one element moves easily. So a species' gain of Bader electrons overstates what the hole draws from the slab, most of all where its atom is bonded to the surface. A bond here is a distance within about 0.4 Å of the sum of two covalent radii. For H that is 0.3 Å, so a line's fragment may be named without an H that bridges to the surface.", "scale": "The calculation gives only differences, so each functional is made to match one measured line of each element, which no shift depends on: Si 2p3/2 at 107.1 eV in SiH4 gas (our estimate from the 107.3 eV that Ozaki et al., 2016 give for Si 2p, which we take for the doublet's centre); N 1s at 405.52 eV in NH3 gas (as given by Jana and Herbert, 2023); C 1s at 290.84 eV in CH4 gas (as given by Wang and Chong, 2025).", "known_errors": "Our lab check was on OH, water and small molecules on oxides, half of them on TiO₂. r²SCAN missed 14 measured shifts between two lines of one element in one sample by 0.30 eV on average, or 11% of their mean size (HSE06 by 0.31 eV and PBEsol by 0.29 eV), and by 1.1 at most, and had the right sign in 14 of the 14 of 0.2 eV or more. It missed 4 distances between lines of unlike elements by 0.34 eV on average, or 0.16% (HSE06 by 0.26 eV and PBEsol by 0.53 eV), and by 0.5 at most. That met our own marks. It had no case like this one, with such a species on this sort of substrate, so these values' errors may be larger. On the molecules by which we chose the PAW files, r²SCAN's shifts differed on average from those of all-electron PySCF, whose whole core relaxes, by 0.18 eV for Si (7%; 6 molecules; 0.11 eV in the final-state part alone), 0.04 eV for N (1%; 8 molecules; 0.02 eV in the final-state part alone) and 0.05 eV for C (1%; 10 molecules; 0.03 eV in the final-state part alone). In tests on a few insulators and semiconductors, a line moved by 0.03 eV on average and 0.16 at most with the holes twice as far apart, at the same coverage (21 holes, in PBEsol); by 0.03 eV on average and 0.10 at most with a thicker slab (9 holes, in PBEsol); by 0.01 eV on average and 0.08 at most with a finer k-mesh (15 holes, in PBEsol); by 0.03 eV on average and 0.13 at most with a cutoff of 600 eV and exact projectors (9 holes, in r²SCAN). Between our thin slabs of one compound, the distance of the substrate's own lines from each other varies by up to about 0.4 eV (0.7 in SrTiO₃). No shift of a surface species from a free molecule was checked against measurements, and such a one also has the error of the face's vacuum level. The lines are for this coverage, and include the field of the species in the other cells. In three PBEsol tests outside metals, a quarter of the coverage moved a line by 0.14 to 0.37 eV, or 14 to 27% of the species' change to the vacuum level. A line also depends on its structure: bonds 0.02 Å shorter moved one molecule's Hf 4f by 0.22 eV.", "substrate": {"about": "Its own lines are of a hole on one atom near the clean slab's middle, which is only 4 Å under its outermost atoms, moved by their initial-state shifts to the mean of that element's atoms there.", "binding_energy_eV": {"Si 2p3/2": {"r²SCAN": 104.67, "HSE06": 104.68, "PBEsol": 104.55}, "N 1s": {"r²SCAN": 400.42, "HSE06": 400.44, "PBEsol": 400.55}}, "standard_deviation_of_those_atoms'_levels_in_r²SCAN_eV": {"Si": 0.05, "N": 0.1}, "electronic_permittivity_in_the_slab's_middle_in_r²SCAN": 4.1, "change_of_the_vacuum_level_from_the_clean_face's_in_r²SCAN_eV": 0.09}, "lines": [{"line": "Si 2p3/2", "atom": "Si1", "which_is": "Si in C4H12NSi, bonded to N and 2 C, and to N of the surface", "atoms_like_it_with_itself": 1, "bond_lengths_ang": {"N": [1.74], "C": [1.87, 1.88], "surface N": [1.72]}, "height_over_the_clean_face's_outermost_heavy_atom_ang": 1.7, "binding_energy_eV": {"r²SCAN": 104.86, "HSE06": 104.88, "PBEsol": 104.79}, "shifts": [{"from": "the substrate's own line", "eV": {"r²SCAN": 0.19, "HSE06": 0.2, "PBEsol": 0.24}, "initial-state_part_in_r²SCAN_eV": -0.22, "final-state_part_in_r²SCAN_eV": 0.41}, {"from": "free SiMe2(NMe2)2's Si bonded to 2 N and 2 C", "eV": {"r²SCAN": -1.08, "HSE06": -1.09, "PBEsol": -1.12}, "initial-state_part_in_r²SCAN_eV": -0.17, "final-state_part_in_r²SCAN_eV": -0.91}], "in_r²SCAN": {"bader_charge_without_and_with_the_hole_e": [2.95, 2.49], "species'_gain_of_bader_electrons_with_the_hole": 0.3, "correction_for_the_hole's_images_already_included_eV": 2.38}}, {"line": "N 1s", "atom": "N2", "which_is": "N in C4H12NSi, bonded to 2 C and Si", "atoms_like_it_with_itself": 1, "bond_lengths_ang": {"C": [1.45, 1.45], "Si": [1.74]}, "hydrogen_bonds": ["accepted from N, 2.31 Å from the H"], "height_over_the_clean_face's_outermost_heavy_atom_ang": 2.3, "binding_energy_eV": {"r²SCAN": 402.69, "HSE06": 402.72, "PBEsol": 402.81}, "shifts": [{"from": "the substrate's own line", "eV": {"r²SCAN": 2.27, "HSE06": 2.28, "PBEsol": 2.26}, "initial-state_part_in_r²SCAN_eV": 1.45, "final-state_part_in_r²SCAN_eV": 0.82}, {"from": "free SiMe2(NMe2)2's N bonded to 2 C and Si", "eV": {"r²SCAN": -0.97, "HSE06": -0.96, "PBEsol": -1.0}, "initial-state_part_in_r²SCAN_eV": -0.07, "final-state_part_in_r²SCAN_eV": -0.9}], "in_r²SCAN": {"bader_charge_without_and_with_the_hole_e": [-1.54, -1.33], "species'_gain_of_bader_electrons_with_the_hole": 0.11, "correction_for_the_hole's_images_already_included_eV": 2.46}}, {"line": "C 1s", "atom": "C3", "which_is": "C in C4H12NSi, bonded to 3 H and Si", "atoms_like_it_with_itself": 2, "bond_lengths_ang": {"H": [1.09, 1.09, 1.09], "Si": [1.87]}, "height_over_the_clean_face's_outermost_heavy_atom_ang": 2.1, "binding_energy_eV": {"r²SCAN": 288.3, "HSE06": 288.33, "PBEsol": 288.32}, "shifts": [{"from": "free SiMe2(NMe2)2's C bonded to 3 H and Si", "eV": {"r²SCAN": -1.28, "HSE06": -1.27, "PBEsol": -1.31}, "initial-state_part_in_r²SCAN_eV": -0.3, "final-state_part_in_r²SCAN_eV": -0.98}], "in_r²SCAN": {"bader_charge_without_and_with_the_hole_e": [-0.72, -1.43], "species'_gain_of_bader_electrons_with_the_hole": 0.11, "correction_for_the_hole's_images_already_included_eV": 2.4}}, {"line": "C 1s", "atom": "C4", "which_is": "C in C4H12NSi, bonded to 3 H and N", "atoms_like_it_with_itself": 2, "bond_lengths_ang": {"H": [1.09, 1.1, 1.1], "N": [1.45]}, "height_over_the_clean_face's_outermost_heavy_atom_ang": 2.5, "binding_energy_eV": {"r²SCAN": 290.0, "HSE06": 290.01, "PBEsol": 289.94}, "shifts": [{"from": "free SiMe2(NMe2)2's C bonded to 3 H and N", "eV": {"r²SCAN": -1.04, "HSE06": -1.04, "PBEsol": -1.07}, "initial-state_part_in_r²SCAN_eV": -0.14, "final-state_part_in_r²SCAN_eV": -0.9}], "in_r²SCAN": {"bader_charge_without_and_with_the_hole_e": [0.37, -0.77], "species'_gain_of_bader_electrons_with_the_hole": 0.09, "range_of_the_like_atoms'_initial-state_shifts_from_this_one_eV": [0.0, 0.12], "correction_for_the_hole's_images_already_included_eV": 2.47}}, {"line": "N 1s", "atom": "N5", "which_is": "surface N bonded to H and Si, and to Si of the species", "atoms_like_it_with_itself": 1, "bond_lengths_ang": {"H": [1.02], "Si": [1.72], "species Si": [1.72]}, "hydrogen_bonds": ["donated to N, 1.98 Å from the H"], "height_over_the_clean_face's_outermost_heavy_atom_ang": 0.0, "binding_energy_eV": {"r²SCAN": 401.14, "HSE06": 401.16, "PBEsol": 401.21}, "shifts": [{"from": "the substrate's own line", "eV": {"r²SCAN": 0.72, "HSE06": 0.72, "PBEsol": 0.66}, "initial-state_part_in_r²SCAN_eV": 0.31, "final-state_part_in_r²SCAN_eV": 0.41}], "in_r²SCAN": {"bader_charge_without_and_with_the_hole_e": [-2.02, -1.59], "correction_for_the_hole's_images_already_included_eV": 2.18}}], "agreement_of_the_functionals": {"shifts_whose_sign_they_agree_on": 7, "shifts_whose_sign_they_disagree_on": 0, "their_mean_span": "0.04 eV, or 4% of the shifts' mean size"}, "clean_face's_top_atoms'_binding_energies_in_r²SCAN_eV": ["N bonded to 2 H and Si, 0.0 Å deep: 402.16", "Si bonded to 4 N, 1.4 Å deep: 104.83", "N bonded to H and 2 Si, 1.5 Å deep: 400.95", "N bonded to 3 Si, 1.2 Å deep: 400.59", "Si bonded to 4 N, 2.9 Å deep: 104.71", "N bonded to 3 Si, 2.9 Å deep: 400.64"], "structure": {"about": "In Å, with z along the outward normal. The atoms with lines are numbered, and the rest of the species and the slab's nearest atoms follow.", "cell_ang": [[13.158, 0.0, 0.0], [-6.579, 11.395, 0.0], [0.0, 0.0, 23.0]], "atoms": ["Si1 0.00 0.00 0.00", "N2 -0.91 1.37 0.59", "C3 1.80 0.30 0.40", "C4 -2.33 1.17 0.84", "N5 -0.29 -0.30 -1.67", "H 1.97 0.38 1.47", "H 2.37 -0.56 0.04", "H 2.21 1.19 -0.08", "C -0.50 -1.58 0.87", "H 0.09 -2.42 0.48", "H -1.56 -1.82 0.70", "H -0.33 -1.53 1.95", "C -0.34 2.35 1.49", "H 0.72 2.50 1.30", "H -0.46 2.07 2.55", "H -0.84 3.32 1.36", "H -2.53 0.83 1.87", "H -2.73 0.42 0.16", "H -2.89 2.09 0.67", "H -0.45 -1.29 -1.86", "Si -0.71 0.60 -3.07", "H -3.47 -0.29 -1.62", "H -1.61 2.99 -0.89", "H 1.54 3.15 -0.86", "H 3.86 0.45 -1.54", "H 1.96 0.21 -2.47", "H -4.84 -0.84 -0.83", "N 2.08 3.34 -1.70", "N -4.46 -0.49 -1.70", "N 4.50 -0.32 -1.69", "H 5.00 -0.54 -0.84", "N -0.04 2.18 -2.94", "N -2.40 0.82 -3.18", "N -2.06 3.45 -1.67", "H -1.58 -4.29 -0.83", "H 0.74 -2.80 -2.52", "N -0.04 -2.71 -3.17", "H -2.74 1.50 -2.50", "H 3.04 3.55 -1.50", "N -0.29 -0.24 -4.54", "H -2.69 4.19 -1.41", "H -2.76 -3.37 -1.57", "H 1.68 -4.62 -0.83"]}, "run_times": ["the ground state of a slab in VASP, in PBEsol and then r²SCAN and then HSE06, with its answer to a field (176 atoms): 1,847 s on 16 vCPUs (Intel Xeon).", "a core hole of a slab in VASP, in PBEsol and then r²SCAN and then HSE06, 5 runs (176 atoms): 598 to 1,262 s each on 16 vCPUs (AMD EPYC, Intel Xeon)."]}